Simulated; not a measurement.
{"step": "CH3NH* → CH3N* + H*", "face": "Ru(0001)", "about": "Part of a network of reactions for the thermal atomic layer deposition of Ru on itself. The slab was cut from the crystal at rev-vdW-DF2's lattice (a = 2.711, c = 4.276 Å), and is 6.4 Å thick, with its lowest 50% of atoms held. In rev-vdW-DF2's tests of this slab with Cl, CO and an adatom, a finer k-mesh than the energies' moved an energy of adsorption by up to 0.01 eV (0.5%), a wider cell (where the site was the same) by 0.01 eV (0.6%), and more held layers by 0.07 eV (3.3%), where the percentages are of those energies' mean size.", "method": "Plane-wave PAW DFT in our DFT code. rev-vdW-DF2 made the structures and vibrations, from starts that learned potentials proposed, and r²SCAN+rVV10, optB88-vdW and RPBE are single points on those structures. optB88-vdW is close kin to rev-vdW-DF2, so their agreement shows little, and RPBE has no dispersion, so it binds large fragments too weakly. A star marks what is adsorbed. Each fragment is alone in its cell on a clean face, where a film that grows is crowded and rough. Energies are electronic, with no zero-point energy unless they say so. The slab is Ru64, with its lowest 32 atoms held, in a cell of 1.02 nm² by 22.5 Å, with a dipole correction. Its k-mesh is 2×2 shifted for structures and 3×3 shifted for energies, which are extrapolated from a Gaussian smearing of 0.2 eV. Each energy had a search for lower electronic states. rev-vdW-DF2's also tested for a magnet, and the other methods have spin only where it found one. Wavenumbers are with the slab held still, so by the reduced mass the stretch of a bond to one of its atoms is too low, by up to about half where that atom is much the lighter. Reactants and products are each at their lowest found, and apart, from runs that aren't among those timed here. Atoms count as bonded within 1.22 times the sum of their covalent radii plus 0.1 Å, and hollows of different stacking aren't told apart.", "search": "The learned potential PET-MAD began 18 scans and 40 guesses with the bonds half made, and refined the lowest, which it also tried at 24 other places. DFT tried 2 of the lowest paths, and a lower one may exist. Moves between sites and conformers are taken to be faster than the step. One calculator jumped between all these structures, which is the likely cause of any warning on its trajectory's energy.", "known_errors": ["Against 15 barriers of small molecules on Ru, Rh, Ir and NiAl, derived from measurements (three are those of functionals that match molecular beams, one of them RPBE), the mean absolute error was 0.41 eV (46% of the mean size) in rev-vdW-DF2, 0.50 (55%) in r²SCAN+rVV10, 0.35 (39%) in optB88-vdW and 0.16 (18%) in RPBE. On average rev-vdW-DF2 put the 7 from the gas 0.56 eV (77%) too low, the 5 splittings on the surface 0.29 eV (31%) too low and the 3 recombinations 0.28 eV (22%) too high. In rev-vdW-DF2, 29 differences between them of over 0.2 eV (0.87 on average) were 58% off, and 86% had the right sign. So rev-vdW-DF2 missed our pass mark (0.2 eV and 25%, with differences under 50% off and 85% right in sign). RPBE met it. Trends between faces are barely tested. No measured case had a halogen, a precursor or a large ligand, or was on Mo or a silicide.", "A random 162 steps were searched again on PET-MAD alone, about three times as hard and from another seed. In rev-vdW-DF2 its top was over 0.1 eV lower (about 14% of a typical barrier) in 24, and that much higher in 11. Only 10 of the lower ones were converged saddles that lead to the products, and those were at most 0.5 eV lower.", "As a test of the program alone, VASP made r²SCAN+rVV10 single points on the same structures for 1099 steps of smaller fragments without spin. Its barriers differed from our DFT code's by a mean 0.004 eV (0.6% of their mean size), and by at most 0.03."], "outcome": "The top is a saddle that was converged on DFT's forces, with a negative curvature along its mode. DFT relaxations from its two sides gave the structures before and after it. Those could stop at 0.05 eV/Å, so either may be a shelf and no true minimum.", "top_above_the_reactants_eV": {"rev-vdW-DF2": 0.61, "r²SCAN+rVV10": 0.64, "optB88-vdW": 0.67, "RPBE": 0.66, "range": "0.06 eV, 9% of their mean size (0.06 eV without RPBE)"}, "reaction_energy_eV": {"rev-vdW-DF2": -0.87, "r²SCAN+rVV10": -0.92, "optB88-vdW": -0.81, "RPBE": -0.78, "range": "0.14 eV, 17% of their mean size (0.11 eV without RPBE)", "signs": "agree"}, "rates": {"about": "By transition-state theory, at kT/h over the highest in free energy of the top and the two sides, with no tunnelling, diffusion or count of equivalent paths. Where two fragments meet, a constant is per site, and is to be multiplied by both coverages. The adsorbate's atoms vibrate harmonically on a rigid slab, with imaginary modes and those under 50 cm⁻¹ raised to that, which understates the entropy of what is loosely bound.", "°C": [200, 300, 400], "forward": {"rev-vdW-DF2_zero_point_change_to_the_top_eV": -0.16, "rev-vdW-DF2_prefactor_over_the_top_at_300_°C_per_s": "7.4e+12", "log10_rate_constant_per_s": {"rev-vdW-DF2": [7.9, 8.9, 9.5], "r²SCAN+rVV10": [7.6, 8.6, 9.3], "optB88-vdW": [7.4, 8.4, 9.1], "RPBE": [7.4, 8.4, 9.2], "range": [0.5, 0.5, 0.4], "range_without_RPBE": [0.5, 0.5, 0.4]}}, "backward": {"rev-vdW-DF2_zero_point_change_to_the_top_eV": -0.02, "rev-vdW-DF2_prefactor_over_the_top_at_300_°C_per_s": "1.2e+13", "log10_rate_constant_per_s": {"rev-vdW-DF2": [-2.5, 0.2, 2.2], "r²SCAN+rVV10": [-3.5, -0.5, 1.5], "optB88-vdW": [-2.5, 0.2, 2.2], "RPBE": [-2.2, 0.5, 2.5], "range": [1.3, 1.0, 1.0], "range_without_RPBE": [1.0, 0.7, 0.7]}}}, "in_rev-vdW-DF2": {"apart": {"CH3NH*": "N to 2 Ru", "CH3N*": "N to 3 Ru", "H*": "H to 3 Ru"}, "along_the_path": {"before": {"eV_against_the_top_on_the_structures_mesh": -0.62, "parting_N5–H6_Å": 1.03, "bonded": "N to 2 Ru"}, "top": {"eV_against_the_top_on_the_structures_mesh": 0.0, "parting_N5–H6_Å": 1.35, "bonded": "N to 3 Ru; H to 1 Ru"}, "after": {"eV_against_the_top_on_the_structures_mesh": -1.44, "parting_N5–H6_Å": 3.15, "bonded": "N to 3 Ru; H to 3 Ru"}}, "at_the_top": {"bonds_to_the_slab_Å": {"N5–Ru(s)": [2.06, 2.06, 2.15], "H6–Ru(s)": [1.7]}, "own_bonds_Å": {"C1–H2": 1.1, "C1–H3": 1.1, "C1–H4": 1.1, "C1–N5": 1.48, "N5–H6": 1.35}, "bader_charge_e": -0.43, "bader_charges_e": {"C1": 0.3, "H2": 0.04, "H3": 0.03, "H4": 0.03, "N5": -0.94, "H6": 0.1}, "work_function_eV": {"clean": 5.3, "with_it": 4.71}, "d_band_centre_of_the_bonded_atoms_when_clean_eV": -1.46, "largest_move_of_a_slab_atom_Å": 0.09, "wavenumbers_cm-1": "1011i 117 178 191 297 339 479 483 982 1074 1088 1378 1420 1421 1860 2922 2992 3027", "structure_Å": "C1 0.00 0.00 2.85; H2 -0.95 0.55 2.92; H3 -0.11 -0.98 3.35; H4 0.79 0.58 3.35; N5 0.32 -0.19 1.42; H6 1.47 -0.84 1.71; Ru(s) -1.00 -1.03 0.08; Ru(s) 1.75 -1.01 0.04; Ru(s) 0.39 1.38 0.08"}}, "run_times": ["a search for a fragment's poses with the learned potential PET-MAD (70 atoms): 134 s on 16 vCPUs (AMD EPYC).", "a search for a step's saddles with the learned potential PET-MAD (70 atoms): 609 s on 16 vCPUs (AMD EPYC).", "rev-vdW-DF2 search for a saddle and its ends in our DFT code, with the learned potential PET-MAD choosing the steps (70 atoms): 523 s on 16 vCPUs (AMD EPYC).", "rev-vdW-DF2 relaxation of a slab in our DFT code (64 atoms): 29 s on 16 vCPUs (AMD EPYC).", "rev-vdW-DF2 single point on a slab in our DFT code, with a search for lower electronic states, 3 runs (64 to 70 atoms): 16 to 310 s each on 16 vCPUs (AMD EPYC).", "r²SCAN+rVV10 single point on a slab in our DFT code, with a search for lower electronic states, 2 runs (64 to 70 atoms): 117 to 130 s each on 16 vCPUs (AMD EPYC).", "optB88-vdW single point on a slab in our DFT code, with a search for lower electronic states, 2 runs (64 to 70 atoms): 32 to 73 s each on 16 vCPUs (AMD EPYC).", "RPBE single point on a slab in our DFT code, with a search for lower electronic states, 2 runs (64 to 70 atoms): 24 to 33 s each on 16 vCPUs (AMD EPYC).", "rev-vdW-DF2 force constants of an adsorbate by finite differences in our DFT code (70 atoms): 380 s on 16 vCPUs (AMD EPYC)."]}